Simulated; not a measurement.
{"formula": "In14SnBi", "space_group": "P4/mmm", "property": "Mössbauer parameters", "of": {"nucleus": "119Sn"}, "method": {"name": "r²SCAN", "program": "dft", "known_error": "In our tests its isomer shifts missed 27 measured ones by 0.12 mm/s on average, and its splittings were typically a quarter off, and too large for tin(II)."}, "notes": ["The parameters are for atoms at rest. Velocities are for the γ ray of 23.87 keV. The splitting has the sign of eQVzz, for the excited level's tabulated quadrupole moment Q of −132 mb (Stone, IAEA, INDC(NDS)-0833, 2021).", "The isomer shift is against CaSnO₃ or SnO₂, from the density at the nucleus by a straight line that is fitted to the measured shifts of 27 sites. How well it ranks similar crystals hasn't been tested.", "Spin–orbit coupling is left out, which can move the gradients at and beside In, Sn and Bi. In our tests it moved some heavy elements' by next to nothing, and Bi's in Bi₂Se₃ by over half.", "The remaining notes are on the crystal's structure and ground state.", "r²SCAN puts grey tin, the reference for Sn, about 0.1 eV per atom too far below white tin, the metal (against the real difference in Mehl et al., arXiv:2010.07168). So a metal's formation energy can be about 0.1 eV too high for each Sn atom, as our fit to measured intermetallics also finds, with a wide scatter. That changes its energy above the hull only where elemental Sn is a competing phase."], "values": {"sites": {"Sn": {"isomer_shift_mm_per_s": 2.84, "quadrupole_splitting_mm_per_s": -0.26, "Vzz_1e21_V_per_m2": 3.17, "asymmetry": 0, "Vzz_axis": "along c"}}}, "structure": {"cell": {"a": 6.503, "c": 10.17}, "sites": [["In", "1a", 0, 0, 0], ["In", "1c", 0.5, 0.5, 0], ["In", "2e", 0, 0.5, 0.5], ["In", "2f", 0, 0.5, 0], ["In", "8r", 0.2485, 0.2485, 0.2462], ["Sn", "1b", 0, 0, 0.5], ["Bi", "1d", 0.5, 0.5, 0.5]], "relaxed_in": "r²SCAN", "starting_structure": "a calculated one from the Alexandria database"}, "ground_state": {"method": "r²SCAN", "program": "dft", "energy_above_hull_meV_per_atom": 38, "magnetic_order": "none"}, "notes_on_the_results": {"notes": ["At Sn, a coarser mesh of k-points changes the quadrupole splitting by 0.05 mm/s.", "By Löwdin's projections, Sn's valence shell holds 1.58 s and 2.26 p electrons, of which the p orbital along the axis of Vzz holds 0.72 electrons, and the two across it 0.77 each on average. These counts move charge from anions to cations, so they compare only between sites with like neighbours, and to about 0.03 electron. In our tests an imbalance of under 0.2 electron followed the gradient poorly. In a few test crystals an s electron was worth about +3.6 mm/s of shift, and a p electron −0.4."]}, "run_times": {"this_property": ["r²SCAN single point with electric field gradients (16 atoms, 490 k-points): 17 s on 16 vCPUs (AMD EPYC).", "r²SCAN single point with electric field gradients (16 atoms, 216 k-points): 31 s on 4 vCPUs (Intel Xeon).", "r²SCAN single point (16 atoms, 512 k-points): 25 s on 16 vCPUs (Intel Xeon).", "Together these used 13 vCPU-minutes."]}}